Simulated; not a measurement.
{"material": "amorphous Si₈₆P₁₄ oxide", "nominal_atomic_percent": {"O": 67.43, "P": 4.56, "Si": 28.01}, "how_its_cells_were_made": "The learned potential PET-MAD-S 1.6 cooled 6 melts of about 99 atoms (starting temperature 4200 to 4500 K) at 92 to 99 K/ps, with its pressure corrected to DFT's, to 45% of their starting temperature, and then to 300 K in a few ps. VASP, in r²SCAN+rVV10 without spin, then relaxed each glass's atoms and volume at 0 K. Springs kept the hot anions from pairing. So fast a quench leaves more disorder than a real glass has, and the composition may really crystallise or unmix.", "cell": "Number 4 of 6. One cell's values scatter about the glass's.", "atoms_in_the_cell": {"O": 66, "P": 4, "Si": 28}, "structure": {"method": "A learned potential's quench, last relaxed in r²SCAN+rVV10 by our DFT code.", "cubic_cell_side_angstrom": 11.591, "positions_angstrom": {"O": [[2.77, 0.11, 5.7], [9.95, 3.84, 9.54], [2.78, 9.74, 3.87], [8.16, 1.87, 11.47], [2.37, 2.29, 3.09], [4.57, 0.88, 3.2], [3.84, 11.42, 8.14], [4.9, 5.58, 0.84], [4.52, 3.19, 1.98], [4.08, 7.52, 3.58], [8.97, 7.04, 5.93], [5.8, 5.52, 3.26], [10.1, 8.5, 4.29], [6.46, 7.54, 1.86], [10.97, 3.18, 0.3], [10.72, 9.62, 7.56], [5.18, 9.95, 2.84], [9.23, 6.57, 2.5], [6.39, 11.3, 4.69], [2.87, 4.13, 9.21], [9.11, 1.68, 2.26], [10.79, 0.34, 6.21], [10.73, 6.03, 4.42], [11.51, 5.3, 2.14], [9.97, 7.31, 8.39], [9.9, 5.58, 11.48], [6.3, 0.74, 8.07], [8.2, 7.52, 11.54], [2.71, 4.27, 0.3], [9.34, 2.03, 4.76], [1.08, 0.08, 3.58], [1.19, 11.37, 7.79], [6.85, 0.37, 2.05], [7.79, 2.86, 8.42], [0.8, 10.01, 5.58], [7.38, 7.55, 7.94], [8.43, 9.28, 2.26], [8.86, 11.29, 0.34], [6.71, 9.79, 7.06], [4.42, 3.77, 7.14], [4.27, 5.39, 5.31], [0.65, 4.89, 10.37], [4.48, 2.1, 9.3], [11.4, 7.5, 6.24], [5.48, 11.3, 10.28], [11.42, 2.4, 3.29], [2.55, 2.02, 7.52], [5.59, 8.85, 9.21], [8.71, 0.56, 9.2], [9.17, 10.96, 4.35], [8.29, 0.71, 6.63], [0.83, 1.13, 1.21], [7.76, 5.19, 10.07], [3.21, 5.22, 2.82], [1.08, 7.97, 8.61], [8.55, 5.16, 7.64], [7.68, 9.75, 9.36], [1.47, 2.38, 10.56], [10.8, 0.93, 10.67], [4.94, 9.19, 5.33], [6.64, 9.53, 0.26], [9.48, 4.19, 3.24], [7.54, 8.96, 4.73], [4.29, 2.98, 4.74], [6.44, 3.99, 5.67], [7.45, 5.2, 1.03]], "P": [[10.25, 5.55, 2.85], [6.86, 8.93, 8.31], [4.99, 4.02, 5.7], [10.33, 7.27, 5.2]], "Si": [[6.22, 5.94, 1.75], [9.39, 0.59, 5.46], [2.58, 0.42, 7.29], [10.78, 4.41, 10.85], [1.03, 1.48, 2.78], [1.95, 3.95, 10.51], [3.57, 3.01, 8.29], [5.78, 11.45, 3.16], [9.84, 2.62, 3.35], [6.4, 9.85, 5.43], [8.33, 5.88, 11.45], [0.24, 1.86, 11.5], [9.19, 0.78, 10.71], [3.96, 2.37, 3.26], [8.49, 4.21, 8.96], [1.87, 10.79, 4.67], [11.35, 8.1, 7.88], [7.82, 1.28, 8.06], [5.0, 0.6, 8.97], [6.3, 9.93, 10.37], [4.23, 9.08, 3.86], [8.15, 0.91, 1.24], [8.81, 9.45, 3.84], [4.31, 5.94, 3.77], [8.77, 6.72, 7.52], [3.79, 4.56, 1.43], [7.56, 8.45, 1.13], [0.05, 10.72, 6.84]]}}, "density": {"method": "The volume that VASP's r²SCAN+rVV10 gave after the learned potential's quench.", "known_error": "It was 4% from the measured density (root mean square) in 45 oxide glasses and dense films.", "caution": "Some of these results are doubtful; see the notes after them.", "g_per_cm3": 2.1, "notes_on_the_results": {"caution": ["In this cell, 11% of the volume lies over 2.2 Å from any atom, where another cell of this glass has 3%. Such holes can put the density, the conductivity and the dielectric constants far under a dense film's."]}}, "thermal_conductivity": {"method": "Calculated by the harmonic theory of Allen and Feldman, in r²SCAN+rVV10 without spin, by our plane-wave PAW DFT code. That relaxed the cell's atoms again at its volume, to 0.003 eV/Å, and found its force constants by perturbation theory, at 500 eV and Γ. They were interpolated to 4×4×4 wavevectors, with the long-ranged forces of the Born charges. A mode's diffusivity sums its couplings to the others by the heat flux, and we gave that sum's delta function a Gaussian's standard deviation of 1.5 meV, which is four spacings of the lower half of the modes. The modes have Bose–Einstein statistics, and the structure is frozen at every temperature. Anharmonicity, the long free paths of sound waves, any electrons' heat and a film's interfaces are left out.", "known_error": "It usually reads low, and it failed its check on films. For about 55 bulk oxide glasses at room temperature, it gave a median 0.8 of the measured value, and 0.65 to 1.1 for eight in ten. About a quarter of those were measured as diffusivities, which we multiplied by our own heat capacities. For 19 oxide and nitride films the median was 0.8 too, but that range was 0.5 to 1.6, and it predicted the changes between one laboratory's films no better than assuming none. In–Zn and In–Ga–Zn oxides read 0.45 to 0.75, and no oxide of Hf or Zr could be checked. Other temperatures are nearly unchecked, and the cold values can be much lower still, as Si₃N₄'s was at 100 K.", "at_300_k_w_per_m_k": 0.768, "along_x_y_and_z_at_300_k_w_per_m_k": [0.726, 0.766, 0.811], "by_temperature_w_per_m_k": {"100 K": 0.378, "150 K": 0.526, "200 K": 0.631, "250 K": 0.709, "300 K": 0.768, "400 K": 0.851, "500 K": 0.905, "600 K": 0.941}}, "dielectric_response": {"method": "Perturbation theory in r²SCAN+rVV10 by our DFT code, on a shifted 2×2×2 mesh, with the ions' part from the harmonic modes at Γ. One soft mode can dominate that part in a cell.", "known_error": "These weren't themselves checked against measurements. In 356 oxide cells both constants were a median 2% above those of a method in VASP, whose static constant erred by about 25% against measured oxides. That one was 1.6 to 1.8 times too high for five of nine films with much La or Zr, and only 0.4 to 0.6 of the four highest measured constants, those of Nb₂O₅, SrTa₂O₆, LaLuO₃ and a bismuth borate.", "electronic_dielectric_constant": 2.07, "static_dielectric_constant": 3.66, "mean_born_charges_e": {"O": -1.53, "P": 3.32, "Si": 3.14}}, "run_times": ["r²SCAN+rVV10 relaxation, perturbation theory with a field and Allen–Feldman sums in our DFT code (98 atoms): 793 s on 16 vCPUs (AMD EPYC)."]}